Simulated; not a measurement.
{"formula": "La2Cu5Ge3", "space_group": "Ibam", "property": "plasma frequency and Fermi velocity", "method": {"name": "r²SCAN", "program": "The DFT code and BoltzTraP2 26.3.1", "known_error": "In our tests on 28 metals, its plasma frequencies missed the measured ones by 13% in the median and were mostly too high, most of all in the magnets Fe and FeSn, at 1.7 and 2.6 times the measured."}, "notes": ["BoltzTraP2 interpolated the bands from 6141 irreducible k-points. The sums over the Fermi surface are at 300 K, without spin–orbit coupling. The plasma frequency is Drude's, unscreened. All electrons are taken to have one mean free path λ, which isn't calculated. Correlations that make electrons heavier are left out."], "structure": {"cell": {"a": 9.883, "b": 11.932, "c": 6.049}, "sites": [["La", "8j", 0.2502, 0.3755, 0], ["Cu", "4a", 0, 0, 0.25], ["Cu", "8g", 0, 0.245, 0.25], ["Cu", "8j", 0.1235, 0.6235, 0], ["Ge", "4b", 0.5, 0, 0.25], ["Ge", "8j", 0.1319, 0.1272, 0]], "relaxed_in": "r²SCAN", "starting_structure": "a calculated one from the Alexandria database"}, "values": {"plasma_frequency_eV": 3.1, "rms_fermi_velocity_1e5_m_per_s": 3.68, "resistivity_times_mean_free_path_1e-16_ohm_m2": 20.8, "lowest_plasma_frequency_eV": 3.03, "highest_plasma_frequency_eV": 3.22, "resistivity_times_mean_free_path_along_best_axis_1e-16_ohm_m2": 20.3, "resistivity_times_mean_free_path_along_worst_axis_1e-16_ohm_m2": 21.9}, "ground_state": {"method": "r²SCAN", "program": "dft", "energy_above_hull_meV_per_atom": 51, "magnetic_order": "none"}, "notes_on_the_results": {"notes": ["The plasma frequency is 3.22 eV along c, 3.05 along a and 3.03 along b, with a root mean square of 3.10. On their own k-mesh, these sums have 0.48 states per eV and atom at the Fermi level.", "The resistivity times λ is 20.3 × 10⁻¹⁶ Ω m² along c, 20.4 along a and 21.9 along b, with a harmonic mean of 20.8."]}, "run_times": {"this_property": ["r²SCAN single point with band energies, 24 runs (20 atoms, 144 k-points): from 14 s (bands at 51 k-points) to 3.5 min (bands at 614 k-points) on 16 vCPUs, summing to 48 min.", "BoltzTraP2, band interpolation and Boltzmann transport, 5 runs (20 atoms, 8 bands): from 2 s (51 irreducible k-points) to 19 s (1,976 irreducible k-points) on 4 vCPUs (AMD EPYC), summing to 33 s.", "BoltzTraP2, band interpolation and Boltzmann transport (20 atoms, 8 bands, 6,141 irreducible k-points): 1.8 min on 32 vCPUs (Intel Xeon).", "Together these used 14 vCPU-hours."]}}